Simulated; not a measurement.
{"formula": "NaNbOBr4", "space_group": "C2", "property": "refractive index and optical absorption", "method": {"name": "r²SCAN+rVV10 by independent particles, moved to HSE06's gap, without excitons, local fields, phonons or spin–orbit coupling", "program": "dft", "known_error": "In our tests on 54 crystals with direct gaps over 1.2 eV, it missed the refractive index measured below the gap by 3% on average, while Abbe numbers were about a quarter too high, and absorption near the edge was often only half the measured."}, "notes": ["Local fields would lower the index and the absorption most for light polarised perpendicular to its layers. In our tests on four layered semiconductors, that index less the one within the layers was 0.2 to 0.6 too high, so a large birefringence may be half the real one, and a small one many times too small or of the wrong sign.", "The onsets share the error of HSE06's gap. In our tests on 25 oxides of early transition metals to which it gave 2 to 4 eV, HSE06 missed the measured gap, mostly an edge of absorption, by 0.4 eV on average, and was usually too wide.", "Coordinates of k are in the reciprocal axes of the conventional cell.", "The remaining notes are on the crystal's structure and ground state.", "The gap of a halide in r²SCAN+rVV10 is typically 25 to 35% too narrow, by our tests."], "structure": {"cell": {"a": 13.298, "b": 3.926, "c": 7.221, "beta": 106.86}, "sites": [["Na", "2a", 0, 0, 0], ["Nb", "2b", 0, 0.4455, 0.5], ["O", "2b", 0, 0.9939, 0.5], ["Br", "4c", 0.1362, 0.5049, 0.3142], ["Br", "4c", 0.1437, 0.5073, 0.8199]], "relaxed_in": "r²SCAN+rVV10", "starting_structure": "a calculated one from the Open Quantum Materials Database"}, "values": {"refractive_index_at_long_wavelengths": 2.18, "electronic_permittivity": 4.75, "refractive_index_at_589_nm": 2.39, "refractive_index_at_589_nm_by_polarisation": {"along b": 2.12, "nearly perpendicular to the bc plane": 2.46, "at 7° from c": 2.58}, "birefringence_at_long_wavelengths": 0.273, "birefringence_at_589_nm": 0.458, "abbe_number": null, "onset_of_direct_absorption_at_1_per_μm_eV": 2.67, "onset_above_band_gap_eV": 0.11, "onset_of_direct_absorption_at_10_per_μm_eV": 2.85, "direct_absorption_at_589_nm_per_μm": 0, "efficiency_of_an_ideal_solar_cell_0.5_μm_thick_by_direct_absorption_percent": 9.0}, "ground_state": {"method": "r²SCAN+rVV10", "program": "dft", "energy_above_hull_meV_per_atom": 23, "magnetic_order": "none"}, "notes_on_the_results": {"notes": ["Every transition is moved up by 0.69 eV, which makes the least direct gap 2.63 eV, as in HSE06. The band gap in HSE06 is 2.56 eV, and without phonons nothing is absorbed between the two.", "The transition across r²SCAN+rVV10's least direct gap, at a point near k = (0.64, 0, 0.03), is weak: its Kane energy 2|p|²/m is 0.03 eV, as a mean over polarisations. The first transition at that point whose mean Kane energy is 1 eV or more lies 0.39 eV higher.", "Some polarisation reaches 1 per μm at 2.63 eV, and at 3.22 eV all of them do, a spread of 0.59 eV. The first polarisation lies at 18° from a and the last along b, 90° apart.", "Up to 10 eV, the mean ε₂, smoothed by 0.1 eV, has peaks of 5.4 at 3.1 eV, 4.1 at 5.9 eV, 3.1 at 8.3 eV and 4.3 at 9.4 eV.", "The mean index rises by 0.2984 from 656 to 486 nm, for an Abbe number of 4.7, which doesn't count, since the crystal absorbs at or near those wavelengths.", "Sunlight (AM1.5G) offers 5.5 mA/cm² above the band gap of 2.56 eV, of which a film 500 nm thick on a mirror, with no reflection at its front, absorbs 4.3 by direct transitions. With only the radiative loss of a perfect absorber with that gap, a film's efficiency would be 9.0%."]}, "run_times": {"this_property": ["HSE06 single point with band energies (7 atoms, 72 k-points, bands at 5 k-points): 20 s on 16 vCPUs (Intel Xeon).", "r²SCAN+rVV10 single point with independent-particle optics (7 atoms, 108 k-points, 67 bands, k·p interpolation between the k-points): 86 s on 4 vCPUs (Intel Xeon).", "r²SCAN+rVV10 single point with independent-particle optics (7 atoms, 108 k-points, 1 k-point for the optics, 18 empty bands): 59 s on 4 vCPUs (Intel Xeon).", "Together these used 15 vCPU-minutes."]}}